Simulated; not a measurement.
{"title": "Selective deposition: the packing of a layer of BuSH [butanethiol] on bare Pt(111)", "series": [{"series": "Selective deposition: a layer of BuSH [butanethiol] on each surface", "what_changes": "the surface"}, {"series": "Selective deposition: a layer of each inhibitor on bare Pt(111)", "what_changes": "the inhibitor"}], "layer": "a layer of C₄H₉S from BuSH, held by S–Pt bonds", "equation": "BuSH → C₄H₉S* + ½ H₂", "notation": "A star marks what is bound to the surface.", "method": {"slab": "The slab was cut from the bulk crystal, with 4 atomic layers. The lowest 2 are held at the bulk's places. Its pattern was then repeated in a wider cell. For this record DFT relaxed all but the 50 held atoms of the slab's 100 (Pt₁₀₀), in a periodic cell of 13.88 by 13.88 Å at 120° (1.67 nm²) that is 27.5 Å high.", "dft": "Plane-wave PAW DFT, with a cutoff of 570 eV (around which the plane waves fade out), a 2×2 mesh of k-points shifted from Γ by 0.5 and 0.5 of a step, Gaussian smearing of 0.2 eV and a dipole correction. Each gas is one molecule in a box, at the same cutoff. Structures were converged on r²SCAN+rVV10's own forces, nearly always to 0.04 eV/Å, and to 0.1 unless a doubt says otherwise, by our optimiser, in which a learned potential only chooses the next point. Each energy is then a single point with a search for lower electronic states, magnetic ones included. The values in optB88-vdW, rev-vdW-DF2 and RPBE are such single points on r²SCAN+rVV10's structures, and not those methods' own minima or saddles. RPBE has no dispersion term, so can put a state that dispersion binds, as it does a large adsorbed molecule, far too high.", "form": "Its form is the product of a first reaction on the clean face: scission of its S–H bond. Our rule on r²SCAN+rVV10's rates picked it as the likeliest to last, of the forms that were calculated. The hydrogen that it leaves on the face is taken to go as H₂, with no barrier calculated. The fragment may well go on to lose more, which this layer leaves out.", "search": "Molecules were added one at a time, from 981 starts in all, which the potential PET-MAD (PET-MAD-S 1.6, learned from r²SCAN without spin), with D3(BJ) added, relaxed and ranked. The molecules could change their sites, and evenly spaced starts were tried too. The best were also annealed from 450 K with a second learned potential. At each listed coverage DFT took a few steps from the best few of each search, and relaxed the lowest. A lower packing may exist."}, "known_errors": ["This method's transition states missed our check against measurements: r²SCAN+rVV10 put 18 of 19, mostly of small molecules on silicon and metals, lower against the gas than experiments do, and was off by 0.38 eV on average (76% of their mean size, or 3.7 decades in a rate at 250 °C), and rev-vdW-DF2 by 0.30 eV (59%). A second check judged r²SCAN+rVV10's mean errors by pass marks that we fixed beforehand. Its measurements are mostly of small molecules, and its desorptions mostly of weakly bound ones, near 200 K. The 55 free-energy barriers to desorption from metals were 22% off, mostly too high, which passes, but is no better than guessing one value for all (rev-vdW-DF2 was 30% off, mostly too low, and misses). Without Au and Ag r²SCAN+rVV10's error is 32%, which would miss. The 31 on bare oxides and graphite were 18% off, which passes (rev-vdW-DF2 was 29% off, and misses). The 20 prefactors of desorption were 1.5 decades off, mostly too high, which only just passes, but is no better than guessing one value for all. The 16 free-energy barriers to a first reaction on metals were 26% off, mostly too low, which misses (rev-vdW-DF2 was 26% off, mostly too low, and misses). The 14 free-energy barriers to a layer's decomposition on metals were 51% off, mostly too high, which misses, and is no better than guessing one value for all (rev-vdW-DF2 was 50% off, and misses). The worst was four times too high, in a perfect layer that left its fragments no free site, and 3 more layers gave no value. The 10 chances that a precursor reacts at a collision were 4.2 decades off, too high in 8, which misses, and is no better than guessing one value for all (rev-vdW-DF2 was 4.0 decades off, too high in 8, and misses). About half of those references are our estimates from the dose that saturates a face, whereas the calculation is for its best site. The 12 chances that H₂ or CH₄ reacts at a collision with a metal were 1.6 decades off, too high in 12, which passes (rev-vdW-DF2 was 1.0 decades off, too high in 10, and passes). The 43 full layers' densities were 27% off, which misses. On metals the outcome was right for 42 of 43 molecules that react on heating, and 18 of 27 that leave whole, which misses. Another 5 of its slowest cases hadn't ended. No rate was checked for a precursor of Mo, Ru or Hf, on a native oxide, or for any precursor on a layer.", "Of 30 random early layers that were searched again, twice as hard and from another seed, 28 (nine on conductors) were compared in r²SCAN+rVV10, as the other two had since been given another form. The full layer's count changed in 10 (36%), by one molecule in seven and by two in three, so its density is rough. At the same coverage the mean energy of adding moved by 0.05 eV on average (4% of its mean size), either way. The first molecule's moved by over 0.1 eV in five, and by 0.69 eV (32%) at most.", "Every molecule takes one form, that of the first on the clean face, and counts only if it lies about as close to the face as that. Later reactions, such as further bonds to the face or cross-links, are left out, as are the barriers to adding each molecule. The cell holds a whole number of molecules, so the density comes in steps of 0.60 per nm². A real layer has disorder and gaps that so small a cell can't show.", "Energies are electronic ones, extrapolated to no smearing, with no zero-point, thermal or entropy terms and no spin–orbit coupling. They hold for this slab and coverage, and the slab's size wasn't varied for this case.", "These are calculated steps on ideal slabs, and no forecast of whether or where a film grows, even where the methods agree. A rule that we built on such steps called 22 of 50 published cases of selective deposition rightly (44%), where always saying “no selectivity” gets 25."], "coverages": {"about": "An energy of adding is the equation's, for each molecule that was added since the row before, and is negative where that is favourable. Heights are those of each molecule's top atom above the clean face's four highest heavy atoms. The hidden share and the widest opening (a circle's diameter) are of the molecules' van der Waals spheres, seen from straight above. The spacing is the mean distance to the nearest molecule's foot. Charges are Bader's, for each molecule's largest fragment. All but the energies are r²SCAN+rVV10's.", "in_order": [{"molecules": 0, "per_nm2": 0.0, "dipole_e_Å": 0.0, "work_function_eV": 5.81}, {"molecules": 1, "per_nm2": 0.6, "energy_of_adding_eV": {"r²SCAN+rVV10": -2.19, "rev-vdW-DF2": -1.86, "optB88-vdW": -1.87, "RPBE": -0.56}, "bonds_to_the_face": {"S–Pt": {"for_each_molecule": 2.0, "mean_Å": 2.29}}, "heights_Å": [4.6], "spacing_Å": 13.9, "hidden_share": 0.2, "widest_opening_Å": 9.8, "charge_e": 0.1, "dipole_e_Å": 0.55, "work_function_eV": 5.21}, {"molecules": 2, "per_nm2": 1.2, "bonds_to_the_face": {"S–Pt": {"for_each_molecule": 2.5, "mean_Å": 2.25}}, "heights_Å": [4.6, 4.7], "spacing_Å": 6.8, "hidden_share": 0.38, "widest_opening_Å": 8.0, "charge_e": 0.1, "dipole_e_Å": 1.12, "work_function_eV": 4.6}, {"molecules": 3, "per_nm2": 1.8, "bonds_to_the_face": {"S–Pt": {"for_each_molecule": 2.0, "mean_Å": 2.29}}, "heights_Å": [4.6, 4.8, 5.1], "spacing_Å": 4.4, "hidden_share": 0.59, "widest_opening_Å": 5.9, "charge_e": 0.06, "dipole_e_Å": 1.28, "work_function_eV": 4.43}, {"molecules": 4, "per_nm2": 2.4, "bonds_to_the_face": {"S–Pt": {"for_each_molecule": 2.0, "mean_Å": 2.29}}, "heights_Å": [4.6, 4.7, 5.0, 5.3], "spacing_Å": 4.6, "hidden_share": 0.75, "widest_opening_Å": 3.3, "charge_e": 0.04, "dipole_e_Å": 1.49, "work_function_eV": 4.2}, {"molecules": 6, "per_nm2": 3.6, "bonds_to_the_face": {"S–Pt": {"for_each_molecule": 2.0, "mean_Å": 2.29}}, "heights_Å": [5.3, 6.0, 6.1, 6.5, 6.5, 6.5], "spacing_Å": 4.6, "hidden_share": 0.92, "widest_opening_Å": 2.3, "charge_e": 0.01, "dipole_e_Å": 1.88, "work_function_eV": 3.78}, {"molecules": 7, "per_nm2": 4.2, "bonds_to_the_face": {"S–Pt": {"for_each_molecule": 2.1, "mean_Å": 2.32}}, "heights_Å": [5.4, 6.1, 6.2, 6.4, 6.5, 6.7, 6.8], "spacing_Å": 4.4, "hidden_share": 0.98, "widest_opening_Å": 0.6, "charge_e": -0.01, "dipole_e_Å": 2.05, "work_function_eV": 3.6}, {"molecules": 8, "per_nm2": 4.8, "bonds_to_the_face": {"S–Pt": {"for_each_molecule": 2.1, "mean_Å": 2.32}}, "heights_Å": [6.6, 6.8, 6.8, 6.9, 7.1, 7.2, 7.4, 7.5], "spacing_Å": 4.2, "hidden_share": 0.98, "widest_opening_Å": 0.9, "charge_e": -0.03, "dipole_e_Å": 2.22, "work_function_eV": 3.43}, {"molecules": 9, "per_nm2": 5.4, "is": "the full layer", "bonds_to_the_face": {"S–Pt": {"for_each_molecule": 2.3, "mean_Å": 2.38}}, "heights_Å": [7.0, 7.2, 7.2, 7.3, 7.5, 7.7, 7.8, 7.8, 7.9], "spacing_Å": 3.7, "hidden_share": 0.99, "widest_opening_Å": 0.5, "charge_e": -0.05, "dipole_e_Å": 2.22, "work_function_eV": 3.43}, {"molecules": 10, "per_nm2": 6.0, "is": "one more than the full layer", "bonds_to_the_face": {"S–Pt": {"for_each_molecule": 1.5, "mean_Å": 2.29}}, "heights_Å": [7.4, 7.4, 7.4, 7.4, 7.4, 7.6, 7.7, 7.7, 7.7, 7.7], "spacing_Å": 3.5, "hidden_share": 1.0, "widest_opening_Å": 0.0, "charge_e": -0.06, "dipole_e_Å": 1.81, "work_function_eV": 3.88}]}, "full_layer": {"criterion": "By our own criterion the layer is full once further molecules would each gain over 1.7 eV less than the first, on average. That is, roughly and within bounds of our own, how much more weakly a molecule could bind and still be taken up and stay at 200 °C.", "molecules": 9, "per_nm2": 5.4, "count_by_each_method_among_the_listed_coverages": {"r²SCAN+rVV10": 9, "rev-vdW-DF2": 9, "optB88-vdW": 10, "RPBE": 9}}, "values": [{"quantity": "the energy of adding the first molecule", "eV": {"r²SCAN+rVV10": -2.19, "rev-vdW-DF2": -1.86, "optB88-vdW": -1.87, "RPBE": -0.56}, "agreement": "The slab's 3 methods with dispersion agree on the sign, and span 0.33 eV, or 15% of r²SCAN+rVV10's value. RPBE, without dispersion, has the same sign as r²SCAN+rVV10."}, {"quantity": "the mean energy of adding a molecule, up to the full layer", "eV": {"r²SCAN+rVV10": -1.69, "rev-vdW-DF2": -1.46, "optB88-vdW": -1.53, "RPBE": -0.06}, "agreement": "The slab's 3 methods with dispersion agree on the sign, and span 0.23 eV, or 14% of r²SCAN+rVV10's value. RPBE, without dispersion, has the same sign as r²SCAN+rVV10."}], "notes": ["On a 3×3 mesh of k-points, r²SCAN+rVV10 moves the first molecule's energy by +0.05 eV (2%).", "On a 3×3 mesh of k-points, r²SCAN+rVV10 moves the full layer's mean energy by -0.01 eV (0%)."], "structure": {"about": "The full layer as r²SCAN+rVV10 relaxed it, in Å, without the hydrogens on carbon. The vacuum lies along +z.", "cell_in_the_plane": [[13.88, 0.0], [-6.94, 12.02]], "molecules": ["C 11.82 4.10 19.60; C 12.34 4.16 18.18; C 11.26 4.55 17.18; C 11.74 4.54 15.74; S 10.38 5.22 14.69", "C -3.05 8.19 19.19; C -3.67 9.12 18.16; C -4.11 8.37 16.91; C -4.96 9.24 15.99; S -5.43 8.19 14.55", "C -0.47 0.33 19.82; C 0.34 0.37 18.53; C -0.55 0.32 17.30; C 0.21 0.40 15.99; S -1.02 0.68 14.64", "C 2.32 3.96 19.67; C 3.04 4.46 18.43; C 2.14 4.43 17.19; C 2.89 4.88 15.94; S 1.70 5.44 14.65", "C -2.94 12.53 19.37; C -3.18 12.80 17.90; C -1.90 12.70 17.08; C -2.02 13.22 15.65; S -3.40 12.40 14.73", "C 7.32 3.69 19.53; C 7.53 4.74 18.45; C 7.02 4.29 17.08; C 7.06 5.40 16.05; S 6.00 4.93 14.64", "C 6.08 8.29 20.03; C 6.36 8.63 18.57; C 5.11 8.55 17.71; C 5.37 8.82 16.23; S 3.79 8.66 15.34", "C 8.79 -0.52 19.21; C 9.58 -0.23 17.94; C 9.21 1.11 17.32; C 9.79 1.33 15.93; S 8.82 0.30 14.74", "C 0.76 7.55 19.21; C 1.18 8.07 17.85; C 0.01 8.59 17.01; C 0.52 9.16 15.69; S -0.84 9.95 14.75"], "atoms_of_the_face_that_they_are_bonded_to": "Pt 0.05 6.34 12.71; Pt 1.43 3.93 12.95; Pt 2.85 6.39 12.89; Pt 2.79 1.59 12.94; Pt 4.19 3.94 12.69; Pt 5.58 6.38 12.92; Pt -2.79 11.18 12.84; Pt 6.98 3.90 12.88; Pt 8.35 6.31 12.65; Pt -1.33 8.66 12.92; Pt -0.01 11.09 12.85; Pt 8.33 1.53 12.89; Pt 9.79 3.91 12.90; Pt -2.67 6.34 12.87; Pt 2.82 11.16 12.95; Pt 11.14 1.58 12.70; Pt 4.18 8.78 13.12; Pt 5.60 11.14 12.99; Pt 0.06 1.60 12.87; Pt 6.95 8.81 12.94; Pt -4.06 8.77 12.83"}, "run_times": ["search for a layer's packing with the learned potential PET-MAD and D3(BJ), 11 runs (114 to 254 atoms): 287 to 1,281 s each on 32 vCPUs (AMD EPYC, Intel Xeon).", "r²SCAN+rVV10 relaxation, with the learned potential PET-MAD choosing the steps, 3 runs (100 to 212 atoms): 83 to 814 s each on 16 vCPUs (AMD EPYC, Intel Xeon).", "r²SCAN+rVV10 single point, with a search for lower electronic states, 13 runs (100 to 254 atoms): 1,674 to 8,437 s each on 16 vCPUs (AMD EPYC, Intel Xeon).", "anneals by molecular dynamics, and relaxations with a learned potential, and not DFT, 10 runs (114 to 254 atoms): 53 to 207 s each on one shared H100.", "r²SCAN+rVV10 start of a relaxation, with the learned potential PET-MAD choosing the steps, 50 runs (114 to 254 atoms): 186 to 3,218 s each on 16 vCPUs (AMD EPYC, Intel Xeon).", "r²SCAN+rVV10 relaxation of a molecule in the DFT code, with the learned potential PET-MAD choosing the steps, 2 runs (2 to 15 atoms): 24 to 27 s each on 8 vCPUs (AMD EPYC).", "r²SCAN+rVV10 single point of a molecule in the DFT code, with a search for lower electronic states, 2 runs (2 to 15 atoms): 29 to 96 s each on 8 vCPUs (AMD EPYC, Intel Xeon).", "search for a layer's weakest molecule with the learned potential PET-MAD and D3(BJ) (226 atoms): 133 s on 16 vCPUs (AMD EPYC).", "rev-vdW-DF2 single point, with a search for lower electronic states, 11 runs (100 to 240 atoms): 723 to 4,308 s each on 16 vCPUs (AMD EPYC, Intel Xeon).", "optB88-vdW single point, with a search for lower electronic states, 11 runs (100 to 240 atoms): 935 to 4,153 s each on 16 vCPUs (AMD EPYC, Intel Xeon).", "RPBE single point, with a search for lower electronic states, 11 runs (100 to 240 atoms): 613 to 2,693 s each on 16 vCPUs (AMD EPYC, Intel Xeon).", "rev-vdW-DF2 single point of a molecule in the DFT code, with a search for lower electronic states, 2 runs (2 to 15 atoms): 18 to 21 s each on 8 vCPUs (AMD EPYC).", "optB88-vdW single point of a molecule in the DFT code, with a search for lower electronic states, 2 runs (2 to 15 atoms): 18 to 22 s each on 8 vCPUs (AMD EPYC).", "RPBE single point of a molecule in the DFT code, with a search for lower electronic states, 2 runs (2 to 15 atoms): 10 to 11 s each on 8 vCPUs (AMD EPYC).", "r²SCAN+rVV10 single point, with a search for lower electronic states, 3 runs (100 to 226 atoms): 2,444 to 3,452 s each on 32 vCPUs (AMD EPYC, Intel Xeon)."]}